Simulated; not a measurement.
{"material": "amorphous Nb₀.₈Y₀.₂O₂.₃ on Ga₂AsSb", "family": "amorphous insulators on silicon, germanium and other cubic channels", "design": {"channel": "Ga2AsSb", "host": "Nb", "guest": "Y", "share": 0.2, "nitrogen": 0}, "what": "one cell of amorphous Nb₀.₈Y₀.₂O₂.₃", "formula": "Nb24Y6O69", "method": "Quenched from the melt with the learned potential PET-MAD, which also gave the vibrations, and relaxed with its cell in r²SCAN (our DFT code). The gap with vibrations is from one snapshot, so its difference from the gap at rest is noisy. A gap is at Γ. It passes over one filled level for every 20 anions, and up to as many empty ones that are spread over fewer than ten atoms. The number of empty levels that are passed over is 1 in r²SCAN, 1 in HSE06, and in dielectric-dependent PBE0 0 at rest and 2 in the snapshot. So those four gaps may not all end on the same level. With no empty level passed over in each, and the same filled ones, the gaps would be 3.53, 4.56, 5.33 and 5.19 eV. Our DFT code is version 0.2.0, and VASP is version 6.6.1, in our patched build r10. PET-MAD gives forces in two ways, as the gradient of its energy and by a quicker direct prediction, which needn't agree with it. This cell was quenched with the gradient, and the glasses in the method's own check against measurements with the direct forces. The optical permittivity is from r²SCAN in VASP.", "check_against_measurements": {"summary": "This method failed its check, against internal photoemission from one group on 12 channels and photoemission from seven groups on silicon. Between channels, a change in the insulator's conduction edge over the channel's valence edge was 0.68 eV off (root mean square), where 0.5 was allowed and predicting no change gives 0.70. A change of insulator was 0.69 eV off for electrons, against 0.64, and 0.87 for holes, against 0.92. Without silica, both were about twice as far off as predicting no change. Against internal photoemission, the conduction edges of insulators other than silica lay 0.5 eV too low on silicon, on average, and 0.5 eV too high on germanium. Barriers for holes were 0.7 eV too high on average, and Al₂O₃'s and HfO₂'s on silicon 0.9 to 2.3 eV too high. Nine of the alloy channels weren't compared, SiGe among them. The channel's gap, which the barrier for electrons subtracts, is unchecked, as are the density, the permittivity and the bonds.", "properties": {}}, "caveats": ["By our own rule, a cell is partly crystallised if its cations' strongest Bragg peak is over half a perfect crystal's. Glassy ones have 0.15 to 0.4 of it, and some lie between.", "The hybrid's gaps of these glasses can miss those of real films by about 2 eV either way. Silica's is 9.9 eV against a measured 8.9 (Afanas'ev and Stesmans, 2000)."], "quench_ps": 13.8, "partly_crystallised": false, "density_g_cm3": 4.06, "optical_permittivity_zz": 3.989, "gap_ev": {"r2scan": 3.587, "hse06": 4.635, "dielectric_dependent_pbe0": 5.334, "dielectric_dependent_pbe0_with_vibrations": 5.372}, "cations": {"Nb": {"anions_around": 5.208, "median_bond_angstrom": 1.932}, "Y": {"anions_around": 6.667, "median_bond_angstrom": 2.32}}, "largest_force_left_ev_angstrom": 0.045, "structure_from_learned_potential": {"lattice_angstrom": [[11.679, 0.0, 0.0], [0.0, 11.679, 0.0], [0.0, 0.0, 11.679]], "sites_fractional": [["Nb", 0.2525, 0.7425, 0.2794], ["O", 0.4893, 0.8053, 0.4708], ["O", 0.0835, 0.8939, 0.6432], ["O", 0.5461, 0.1932, 0.6393], ["Nb", 0.4663, 0.4742, 0.5026], ["Nb", 0.9763, 0.8987, 0.1995], ["Y", 0.6933, 0.2411, 0.4519], ["Nb", 0.6283, 0.173, 0.1192], ["O", 0.9904, 0.3663, 0.643], ["O", 0.9648, 0.15, 0.9905], ["O", 0.3936, 0.6872, 0.2934], ["Nb", 0.8117, 0.4108, 0.9897], ["O", 0.4728, 0.2155, 0.0859], ["O", 0.2198, 0.6464, 0.1362], ["O", 0.1354, 0.3437, 0.0079], ["Y", 0.7583, 0.6224, 0.54], ["Nb", 0.524, 0.3373, 0.7903], ["O", 0.3906, 0.2692, 0.8648], ["Nb", 0.2542, 0.0296, 0.1367], ["O", 0.5337, 0.4544, 0.884], ["O", 0.2044, 0.8325, 0.9214], ["O", 0.3521, 0.442, 0.3855], ["O", 0.1678, 0.3721, 0.5006], ["O", 0.6178, 0.7932, 0.9744], ["O", 0.3853, 0.9835, 0.0286], ["Nb", 0.3524, 0.8676, 0.5361], ["O", 0.76, 0.4156, 0.5445], ["O", 0.181, 0.6193, 0.3799], ["Y", 0.5553, 0.6027, 0.9996], ["Nb", 0.1775, 0.4651, 0.3693], ["Nb", 0.9922, 0.7784, 0.6795], ["O", 0.1665, 0.5792, 0.9462], ["O", 0.8269, 0.8275, 0.2077], ["O", 0.5793, 0.1767, 0.8557], ["Nb", 0.3984, 0.1353, 0.5876], ["Nb", 0.53, 0.8824, 0.0614], ["O", 0.2796, 0.009, 0.5892], ["Nb", 0.4358, 0.124, 0.9285], ["O", 0.3986, 0.1763, 0.4409], ["O", 0.2111, 0.408, 0.2212], ["Nb", 0.2707, 0.7075, 0.9802], ["O", 0.9117, 0.8566, 0.8022], ["O", 0.4164, 0.7487, 0.0444], ["O", 0.112, 0.6666, 0.7059], ["O", 0.5727, 0.5858, 0.4729], ["O", 0.0119, 0.4584, 0.3484], ["Nb", 0.8649, 0.4593, 0.2867], ["O", 0.939, 0.9124, 0.0342], ["O", 0.7834, 0.5781, 0.3497], ["O", 0.3409, 0.587, 0.5764], ["O", 0.0741, 0.0311, 0.8481], ["O", 0.8041, 0.3225, 0.3234], ["Y", 0.5853, 0.6885, 0.3046], ["O", 0.717, 0.2873, 0.0487], ["O", 0.9061, 0.9892, 0.3203], ["Nb", 0.216, 0.4766, 0.0645], ["Nb", 0.1512, 0.3389, 0.6615], ["O", 0.0727, 0.7907, 0.2478], ["O", 0.4816, 0.9824, 0.5683], ["O", 0.2865, 0.8804, 0.1962], ["O", 0.8958, 0.3742, 0.8639], ["O", 0.7327, 0.5347, 0.9558], ["O", 0.6868, 0.0297, 0.4302], ["O", 0.2511, 0.8366, 0.4203], ["O", 0.7272, 0.0559, 0.1816], ["O", 0.894, 0.4582, 0.1248], ["Nb", 0.6995, 0.1344, 0.7297], ["O", 0.8023, 0.078, 0.8454], ["Nb", 0.9287, 0.9896, 0.8981], ["Nb", 0.1016, 0.2011, 0.9393], ["O", 0.7055, 0.8141, 0.4053], ["Nb", 0.6259, 0.8908, 0.5361], ["O", 0.9082, 0.7393, 0.5568], ["Nb", 0.7504, 0.9446, 0.2987], ["O", 0.2388, 0.1255, 0.9904], ["O", 0.582, 0.0374, 0.0153], ["O", 0.3637, 0.4839, 0.0393], ["Y", 0.4188, 0.2801, 0.2845], ["O", 0.5959, 0.2156, 0.2694], ["O", 0.3546, 0.6483, 0.8439], ["Y", 0.2233, 0.9517, 0.767], ["O", 0.2194, 0.4613, 0.7329], ["O", 0.0971, 0.0163, 0.1618], ["O", 0.7915, 0.1994, 0.6189], ["O", 0.384, 0.0459, 0.8001], ["O", 0.5851, 0.8683, 0.21], ["O", 0.3082, 0.7948, 0.6731], ["O", 0.5933, 0.5783, 0.1674], ["Nb", 0.2676, 0.6205, 0.7096], ["O", 0.6657, 0.7699, 0.6227], ["O", 0.5436, 0.3531, 0.435], ["Nb", 0.833, 0.3973, 0.6865], ["O", 0.2815, 0.2351, 0.643], ["O", 0.3029, 0.1359, 0.2349], ["O", 0.6781, 0.9942, 0.664], ["O", 0.1069, 0.2404, 0.7861], ["O", 0.4744, 0.4184, 0.6552], ["O", 0.8323, 0.5511, 0.7032], ["O", 0.6941, 0.3289, 0.7654]]}, "structure_after_r2scan": {"lattice_angstrom": [[11.701, -0.016, -0.026], [-0.016, 11.5, -0.038], [-0.026, -0.038, 11.756]], "sites_fractional": [["Nb", 0.2523, 0.7436, 0.2784], ["O", 0.4863, 0.8069, 0.4724], ["O", 0.0772, 0.8915, 0.6484], ["O", 0.5545, 0.1952, 0.6332], ["Nb", 0.4603, 0.4761, 0.5018], ["Nb", 0.9742, 0.8991, 0.2037], ["Y", 0.6908, 0.2428, 0.4572], ["Nb", 0.6326, 0.1738, 0.1225], ["O", 0.9935, 0.3634, 0.6474], ["O", 0.9634, 0.1527, 0.9883], ["O", 0.3929, 0.6867, 0.2927], ["Nb", 0.8156, 0.4091, 0.9877], ["O", 0.4776, 0.217, 0.089], ["O", 0.2202, 0.6519, 0.1313], ["O", 0.1363, 0.3461, 0.9915], ["Y", 0.7569, 0.6218, 0.5374], ["Nb", 0.5258, 0.3399, 0.7874], ["O", 0.3943, 0.271, 0.8663], ["Nb", 0.2506, 0.0327, 0.1337], ["O", 0.5332, 0.4611, 0.8778], ["O", 0.2097, 0.8421, 0.9219], ["O", 0.3463, 0.4369, 0.3826], ["O", 0.1628, 0.3711, 0.4989], ["O", 0.6241, 0.7949, 0.9821], ["O", 0.39, 0.9903, 0.0364], ["Nb", 0.3501, 0.8678, 0.5387], ["O", 0.7582, 0.4169, 0.5491], ["O", 0.1808, 0.6195, 0.378], ["Y", 0.5584, 0.6039, 0.0002], ["Nb", 0.1729, 0.4635, 0.3661], ["Nb", 0.9861, 0.7731, 0.6813], ["O", 0.1685, 0.5852, 0.942], ["O", 0.8247, 0.8232, 0.2151], ["O", 0.5803, 0.1766, 0.8517], ["Nb", 0.4068, 0.1357, 0.5805], ["Nb", 0.5337, 0.8849, 0.0662], ["O", 0.2805, 0.0138, 0.5896], ["Nb", 0.4405, 0.1246, 0.9289], ["O", 0.412, 0.1591, 0.4315], ["O", 0.1963, 0.4159, 0.2142], ["Nb", 0.2741, 0.7144, 0.98], ["O", 0.9078, 0.8498, 0.8066], ["O", 0.4211, 0.7514, 0.0436], ["O", 0.109, 0.6622, 0.7043], ["O", 0.5682, 0.5861, 0.472], ["O", 0.0062, 0.4618, 0.3523], ["Nb", 0.8621, 0.4578, 0.2862], ["O", 0.9295, 0.9104, 0.0405], ["O", 0.7769, 0.5759, 0.3488], ["O", 0.3358, 0.5863, 0.576], ["O", 0.0658, 0.0235, 0.8522], ["O", 0.8038, 0.3197, 0.3272], ["Y", 0.585, 0.6851, 0.3032], ["O", 0.7201, 0.2868, 0.0474], ["O", 0.9057, 0.9904, 0.3247], ["Nb", 0.2138, 0.4787, 0.0584], ["Nb", 0.1552, 0.3343, 0.6572], ["O", 0.0712, 0.7906, 0.2506], ["O", 0.4816, 0.9775, 0.584], ["O", 0.2836, 0.8806, 0.1922], ["O", 0.9009, 0.3734, 0.8622], ["O", 0.7353, 0.5337, 0.9546], ["O", 0.6848, 0.0288, 0.4337], ["O", 0.2535, 0.8407, 0.4185], ["O", 0.7277, 0.0527, 0.1852], ["O", 0.8937, 0.4549, 0.1253], ["Nb", 0.7031, 0.1366, 0.7305], ["O", 0.7997, 0.0774, 0.848], ["Nb", 0.9216, 0.984, 0.903], ["Nb", 0.0982, 0.1994, 0.9297], ["O", 0.7035, 0.8101, 0.4096], ["Nb", 0.6249, 0.8887, 0.5401], ["O", 0.9049, 0.7422, 0.555], ["Nb", 0.7503, 0.9428, 0.3038], ["O", 0.2317, 0.1233, 0.9875], ["O", 0.5874, 0.0396, 0.0151], ["O", 0.3622, 0.484, 0.0397], ["Y", 0.4235, 0.2783, 0.2835], ["O", 0.6004, 0.2161, 0.2714], ["O", 0.3535, 0.6517, 0.8424], ["Y", 0.2174, 0.959, 0.7648], ["O", 0.2197, 0.4572, 0.7336], ["O", 0.0943, 0.0146, 0.1607], ["O", 0.7978, 0.2031, 0.6239], ["O", 0.385, 0.0401, 0.8083], ["O", 0.5841, 0.8695, 0.2155], ["O", 0.3006, 0.7962, 0.6738], ["O", 0.5924, 0.573, 0.1664], ["Nb", 0.2647, 0.6209, 0.7105], ["O", 0.6629, 0.7661, 0.6257], ["O", 0.5389, 0.3529, 0.4347], ["Nb", 0.8384, 0.399, 0.6881], ["O", 0.2979, 0.2446, 0.6324], ["O", 0.2962, 0.1428, 0.2314], ["O", 0.6823, 0.9948, 0.663], ["O", 0.1213, 0.2195, 0.772], ["O", 0.4786, 0.4212, 0.6524], ["O", 0.8433, 0.5562, 0.7003], ["O", 0.6966, 0.3322, 0.7689]]}, "run_times": ["r²SCAN and HSE06 on the channel's crystal in our DFT code (8 atoms): 91 s on 16 vCPUs (AMD EPYC).", "melt and quench of the insulator on the channel with PET-MAD, 10 runs (232 atoms): 1,134 to 1,478 s each on 16 vCPUs (AMD EPYC).", "r²SCAN relaxation of the stack in our DFT code, 10 runs (232 atoms): 359 to 1,336 s each on 16 vCPUs (AMD EPYC, Intel Xeon).", "melt, quench and vibrations of the glass with PET-MAD, on its energy's gradient, 6 runs (99 atoms): 3,350 to 3,581 s each on 4 vCPUs (AMD EPYC).", "r²SCAN relaxation of the glass in our DFT code, 6 runs (99 atoms): 157 to 786 s each on 16 vCPUs (AMD EPYC, Intel Xeon).", "levels of the glass in our DFT code, once with HSE06 and twice with dielectric-dependent PBE0, 6 runs (99 atoms): 423 to 667 s each on 16 vCPUs (Intel Xeon)."]}